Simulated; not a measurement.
{"material": "amorphous Si₅₂Y₂₉K₁₃Ca₆ oxide", "family": "silicate glasses and oxynitrides", "design": {"base": "Si", "second": "K", "second_percent": 13, "third": "Ca", "third_percent": 6, "fourth": "Y", "fourth_percent": 29, "nitrogen": 0}, "nominal_atomic_percent": {"Ca": 2.31, "K": 5.0, "O": 61.54, "Si": 20.0, "Y": 11.15}, "method": "The learned potential PET-MAD-S 1.6 cooled 6 melts of about 99 atoms (starting temperature 3700 to 4100 K) at 81 to 90 K/ps, with its pressure corrected to DFT's, to 45% of their starting temperature, and then to 300 K in a few ps. r²SCAN+rVV10 then relaxed each glass's atoms and volume at 0 K. Springs kept the hot anions from pairing. So fast a quench leaves more disorder than a real glass has, and the composition may really crystallise or unmix. VASP then calculated the cells in r²SCAN+rVV10 at one k-point, without spin. A learned potential proposes how the ions follow a strain or a field, and directions in which it slides are pinned. That can leave one cell's modulus a fifth too high. The moduli are Voigt's averages, an upper bound. Neighbours are counted within 1.32 times the cation's usual distance to its three nearest anions, and their means are over the cations. The mean bond length averages each kind of bond's median. The formation energy is from the elements' crystals and molecules, with no correction. The electrons' responses are plain r²SCAN's. The spectrum is of independent electrons on a finer mesh, with the empty bands raised by HSE06's shift. Tauc's line is fitted where α is 30,000 to 200,000 per cm, and no gap is given where it ends well below the cells' lowest transitions. The index is at 633 nm, from ε∞ in a finite field, with that spectrum's dispersion.", "check_against_measurements": {"summary": "Against measurements on dense films and bulk glasses of oxides and oxynitrides, this method's mean error, and its root-mean-square error in a change, were: density 1% low and 5% (45 cases); Young's modulus 18% low and 21% (29 cases); index 1% high and 3% (34 cases); dielectric constant κ 3% low and 37% (76 cases); Tauc gap 13% low and 23% (31 cases, and 1 with no value). Over amorphous materials of all sorts, they were 1% high and 2% for 50 bond lengths, and 1% high and 13% for 53 coordination numbers. No formation energy or thermal conductivity was compared.", "properties": {"density": {"bar": "met", "least_change_taken_as_resolved": "12%"}, "Young's modulus": {"bar": "missed, with an error in a change of 21% (23% among films), against a bar of 11% and 64% for predicting no change", "least_change_taken_as_resolved": "26%"}, "refractive index": {"bar": "missed, with an error in a change of 4.1% among films, against a bar of 3.5% and 19% for predicting no change", "least_change_taken_as_resolved": "7%"}, "dielectric constant κ": {"bar": "missed, with an error in a change of 37% (45% among films), against a bar of 15% and 90% for predicting no change", "least_change_taken_as_resolved": "45%"}, "Tauc gap": {"bar": "missed, with an error in a change of 23%, against a bar of 9% and 39% for predicting no change", "least_change_taken_as_resolved": "26%"}, "mean bond length": {"bar": "missed, with an error in a change of 2.7% among films, against a bar of 2% and 22% for predicting no change", "least_change_taken_as_resolved": "4%"}, "mean coordination number": {"bar": "missed, with an error in a change of 13% (15% among films), against a bar of 10% and 69% for predicting no change", "least_change_taken_as_resolved": "17%"}}}, "density_g_per_cm3": {"mean": 3.272, "standard_error": 0.016, "cells": 6}, "youngs_modulus_gpa": {"mean": 69.995, "standard_error": 2.409, "cells": 6}, "refractive_index": {"mean": 1.647, "standard_error": 0.003, "cells": 4}, "static_dielectric_constant": {"mean": 8.555, "standard_error": 0.333, "cells": 4}, "tauc_gap_ev": {"mean": 6.611, "standard_error": 0.071, "cells": 4}, "mean_coordination": {"mean": 5.306, "standard_error": 0.031, "cells": 6}, "mean_bond_length_angstrom": {"mean": 2.17, "standard_error": 0.006, "cells": 6}, "formation_energy_ev_per_atom": {"mean": -3.237, "standard_error": 0.005, "cells": 6}, "neighbours": {"Ca": {"O": {"number": 5.929, "median_distance_angstrom": 2.374}}, "K": {"O": {"number": 7.8, "median_distance_angstrom": 2.92}}, "O": {"Ca": {"number": 0.227, "median_distance_angstrom": 2.374}, "K": {"number": 0.639, "median_distance_angstrom": 2.92}, "Si": {"number": 1.303, "median_distance_angstrom": 1.629}, "Y": {"number": 1.15, "median_distance_angstrom": 2.325}}, "Si": {"O": {"number": 4.008, "median_distance_angstrom": 1.629}}, "Y": {"O": {"number": 6.379, "median_distance_angstrom": 2.325}}}, "spectrum": {"note": "Near and below the gap it includes the defect states that so fast a quench leaves.", "photon_energy_ev": [5.6, 6.1, 6.6, 7.1, 7.6, 8.1, 8.6, 9.1, 9.6], "epsilon_2": [0.0, 0.005, 0.037, 0.15, 0.513, 1.079, 1.705, 2.254, 2.534]}, "notes_on_the_results": {"remarks": ["HSE06's highest filled and lowest empty levels at Γ, which may be a defect's, lie 6.01, 5.77, 5.88, 5.66 eV apart in the cells. It puts the six levels on each side of the gap 1.18 eV further apart, on average, than r²SCAN does.", "Tauc's line is fitted to the cells' mean r²SCAN spectrum of independent electrons, raised by that much, where α is 30,000 to 200,000 cm⁻¹. α first reaches 10,000 cm⁻¹ at 6.75 eV and 100,000 cm⁻¹ at 7.65 eV.", "The cells' own indices are 1.638, 1.652, 1.648, 1.650, and those cells' mean density is 3.248 g/cm³."]}, "run_times": ["melt and quench on the learned potential PET-MAD-S 1.6, 6 runs (98 to 101 atoms): 3,603 to 6,232 s each on 4 vCPUs (AMD EPYC, Intel Xeon).", "r²SCAN+rVV10 relaxation in VASP, 6 runs (98 to 101 atoms): 433 to 693 s each on 16 vCPUs (AMD EPYC, Intel Xeon).", "r²SCAN response to a field in VASP, 4 runs (99 to 101 atoms): 733 to 1,878 s each on 16 vCPUs (AMD EPYC, Intel Xeon).", "r²SCAN+rVV10 force constants in VASP, 4 runs (99 to 101 atoms): 559 to 700 s each on 16 vCPUs (AMD EPYC, Intel Xeon).", "r²SCAN+rVV10 elastic constants in VASP, 6 runs (98 to 101 atoms): 699 to 1,719 s each on 16 vCPUs (AMD EPYC, Intel Xeon).", "HSE06 levels in VASP, 4 runs (99 to 101 atoms): 200 to 294 s each on 16 vCPUs (AMD EPYC, Intel Xeon).", "r²SCAN optical spectrum in VASP, 4 runs (99 to 101 atoms): 597 to 815 s each on 16 vCPUs (AMD EPYC)."]}